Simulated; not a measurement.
{"series": "Core levels after adsorption of the hydrides of group 15 on bare amorphous InGaZnO₄", "what_changes": "the element", "about": "These values are gathered from the members' own records, and the series may have further members that aren't given here. A pair of members is compared in the methods that have both. The methods disagree on it if two put it in opposite orders, each by more than any stated margin, and it's otherwise too close to tell if one is within that margin. Signs are counted likewise. A percentage is null where the mean size is within the margin. Agreement between methods doesn't show that they're right.", "quantities": [{"quantity": "shift of the named atom's line from the free molecule's, in eV", "methods_and_checks": ["Plane-wave PAW DFT in VASP 6.6.1, as the difference of total energies with and without a core hole, corrected on a surface for the hole's periodic images. Each functional takes the same structure, which r²SCAN+rVV10 in our DFT code relaxed, mostly from a learned potential's proposal. Each element's binding energies are tied to one measured line, so the functionals' agreement on their size shows little, and it's their changes between members that test them. The runs have a frozen core, and on our test molecules r²SCAN's 2p shifts of Al, Si, P and S were on average 6 to 7% larger than all-electron PySCF's, by up to 0.6 eV, and some metals' were off by as large a share or more. A small shift whose initial- and final-state parts nearly cancel can be off by a larger one. A member with unlike atoms of an element gives the sort that its note names. Unless the quantity names an element, that atom can be of another element from one member to the next, as the one that binds comes first. Outside metals each face has its own zero, its vacuum level, so a change of binding energy between faces includes that of their potentials, and spectra wouldn't show it as it stands. Members can differ in their site and coverage, and their own records have the known errors."], "members": [{"member": "NH3", "note": "1s of N in NH3, bonded to 3 H, and to Zn of the surface; counted from free NH3's N bonded to 3 H; its sort is unchecked against measurements", "r²SCAN": 1.13, "HSE06": 1.23, "PBEsol": 1.0}, {"member": "PH3", "note": "2p3/2 of P in PH3, bonded to 3 H, and to Zn of the surface; counted from free PH3's P bonded to 3 H; its sort is unchecked against measurements", "r²SCAN": 0.91, "HSE06": 1.01, "PBEsol": 0.74}, {"member": "AsH3", "note": "3d5/2 of As in AsH3, bonded to 3 H, and to Zn of the surface; counted from free AsH3's As bonded to 3 H; its sort is unchecked against measurements", "r²SCAN": 0.72, "HSE06": 0.83, "PBEsol": 0.57}], "agreement": {"margin": 0.1, "all methods": {"on_each_member's_sign": {"agree": 3, "disagree": 0}, "on_each_pair's_order": {"agree": 3, "disagree": 0}}, "HSE06 against r²SCAN": {"on_each_member's_sign": {"agree": 3, "disagree": 0}, "on_each_pair's_order": {"agree": 3, "disagree": 0}, "mean_difference": 0.103, "mean_absolute_difference_as_percent_of_the_mean_size": 11.2, "mean_absolute_difference_in_changes_between_members_as_percent_of_their_mean_size": 2.4}, "PBEsol against r²SCAN": {"on_each_member's_sign": {"agree": 3, "disagree": 0}, "on_each_pair's_order": {"agree": 3, "disagree": 0}, "mean_difference": -0.15, "mean_absolute_difference_as_percent_of_the_mean_size": 16.3, "mean_absolute_difference_in_changes_between_members_as_percent_of_their_mean_size": 9.8}}}, {"quantity": "shift from the substrate's own line, of a surface atom that the species has changed, in eV", "methods_and_checks": ["Plane-wave PAW DFT in VASP 6.6.1, as the difference of total energies with and without a core hole, corrected on a surface for the hole's periodic images. Each functional takes the same structure, which r²SCAN+rVV10 in our DFT code relaxed, mostly from a learned potential's proposal. Each element's binding energies are tied to one measured line, so the functionals' agreement on their size shows little, and it's their changes between members that test them. The runs have a frozen core, and on our test molecules r²SCAN's 2p shifts of Al, Si, P and S were on average 6 to 7% larger than all-electron PySCF's, by up to 0.6 eV, and some metals' were off by as large a share or more. A small shift whose initial- and final-state parts nearly cancel can be off by a larger one. A member with unlike atoms of an element gives the sort that its note names. Unless the quantity names an element, that atom can be of another element from one member to the next, as the one that binds comes first. Outside metals each face has its own zero, its vacuum level, so a change of binding energy between faces includes that of their potentials, and spectra wouldn't show it as it stands. Members can differ in their site and coverage, and their own records have the known errors."], "members": [{"member": "NH3", "note": "2p3/2 of surface Zn bonded to 3 O, and to N of the species; its sort is unchecked against measurements", "r²SCAN": 0.36, "HSE06": 0.36, "PBEsol": 0.4}, {"member": "PH3", "note": "2p3/2 of surface Zn bonded to 3 O, and to P of the species; its sort is unchecked against measurements", "r²SCAN": 0.56, "HSE06": 0.54, "PBEsol": 0.6}, {"member": "AsH3", "note": "2p3/2 of surface Zn bonded to 3 O, and to As of the species; its sort is unchecked against measurements", "r²SCAN": 0.53, "HSE06": 0.52, "PBEsol": 0.56}], "agreement": {"margin": 0.1, "all methods": {"on_each_member's_sign": {"agree": 3, "disagree": 0}, "on_each_pair's_order": {"agree": 2, "disagree": 0, "too_close_to_tell": 1}}, "HSE06 against r²SCAN": {"on_each_member's_sign": {"agree": 3, "disagree": 0}, "on_each_pair's_order": {"agree": 2, "disagree": 0, "too_close_to_tell": 1}, "mean_difference": -0.01, "mean_absolute_difference_as_percent_of_the_mean_size": 2.1, "mean_absolute_difference_in_changes_between_members_as_percent_of_their_mean_size": 10.0}, "PBEsol against r²SCAN": {"on_each_member's_sign": {"agree": 3, "disagree": 0}, "on_each_pair's_order": {"agree": 2, "disagree": 0, "too_close_to_tell": 1}, "mean_difference": 0.0367, "mean_absolute_difference_as_percent_of_the_mean_size": 7.6, "mean_absolute_difference_in_changes_between_members_as_percent_of_their_mean_size": 5.0}}}]}